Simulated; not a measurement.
{"fragment": "cyclo[CH(SiH2)CHCHCHCH]", "formula": "SiC5H7", "face": "C54-TiSi₂(111)", "about": "Part of a network of reactions for the thermal atomic layer deposition of TiSi2 on itself. The slab was cut from the crystal at rev-vdW-DF2's lattice (a = 4.805, b = 8.267, c = 8.541 Å), and is 6.9 Å thick, with its lowest 42% of atoms held and Si outermost. In rev-vdW-DF2 it had the lowest surface energy of 26 endings of 9 low-index faces that aren't polar, each in its smallest cell, at chemical potentials midway between those of the film's equilibria with its two neighbouring solids. In rev-vdW-DF2's tests of this slab with Cl, CO and an adatom, a finer k-mesh than the energies' moved an energy of adsorption by up to 0.01 eV (1.1%), a wider cell (where the site was the same) by 0.006 eV (0.5%), and more held layers by 0.04 eV (3.5%), where the percentages are of those energies' mean size. The film is taken to be this form of the crystal, though it may grow in another, or be amorphous.", "method": "Plane-wave PAW DFT. rev-vdW-DF2 made the structures and vibrations, from starts that learned potentials proposed, and r²SCAN+rVV10, optB88-vdW and RPBE are single points on those structures. optB88-vdW is close kin to rev-vdW-DF2, so their agreement shows little, and RPBE has no dispersion, so it binds large fragments too weakly. A star marks what is adsorbed. Each fragment is alone in its cell on a clean face, where a film that grows is crowded and rough. Energies are electronic, with no zero-point energy unless they say so. The slab is Ti24Si48, with its lowest 30 atoms held, in a cell of 1.36 nm² by 25 Å, with a dipole correction. Its k-mesh is 2×2 shifted for structures and 3×3 for energies, which are extrapolated from a Gaussian smearing of 0.2 eV. Each energy had a search for lower electronic states. rev-vdW-DF2's also tested for a magnet, and the other methods have spin only where it found one. Free molecules and solids were relaxed in rev-vdW-DF2 too, in cells and meshes of their own, and each method has one cutoff for them and the slab. Atoms count as bonded within 1.22 times the sum of their covalent radii plus 0.1 Å, and hollows of different stacking aren't told apart. Wavenumbers are with the slab held still, so by the reduced mass the stretch of a bond to one of its atoms is too low, by up to about half where that atom is much the lighter.", "search": "The learned potential PET-MAD relaxed 112 starts, which were made by docking it at random sites. It then tried 96 changes to the lowest. Another learned potential relaxed 144 more starts. DFT relaxed 5 of the proposed structures.", "known_errors": ["Against 9 binding energies of H, O and small molecules on Ru, Rh and Ir, derived from measurements, the mean absolute error was 0.33 eV (29% of the mean size) in rev-vdW-DF2, 0.49 (43%) in r²SCAN+rVV10, 0.33 (29%) in optB88-vdW and 0.29 (25%) in RPBE. In rev-vdW-DF2, all of them were too strong. RPBE's error is mostly that of NH₃ and two alkanes, which it binds too weakly or not at all. In rev-vdW-DF2, 7 differences between them of over 0.2 eV (0.61 on average) were 25% off, and 100% had the right sign. So rev-vdW-DF2 missed our pass mark (0.2 eV and 25%, with differences under 50% off and 85% right in sign). Trends between faces are barely tested. No measured case had a halogen, a precursor or a large ligand, or was on Mo or a compound.", "A random 75 early fragments were searched again, about three times as hard and from another seed. In rev-vdW-DF2 that found a state over 0.1 eV lower (3% of a mean formation energy) in 6 of them, by at most 0.8 eV. The larger ones among them had had about 50 to 65 starts on PET-MAD, where later ones have 112."], "first_starts_that_became_something_else_on_PET-MAD": {"[CH]1[CH][CH]2[SiH2][CH]2[CH]1*": 4, "cyclo[CH(SiH)CHCHCHCH]* + H*": 3, "cyclo[CCHCH(SiH2)CHCH]* + H*": 1, "cyclo[CCH(SiH2)CHCHCH]* + H*": 1}, "formation_energy_eV": {"reaction": "SiH4(g) + 5 CH4(g) → cyclo[CH(SiH2)CHCHCHCH]* + 8.5 H2(g)", "rev-vdW-DF2": 5.28, "r²SCAN+rVV10": 6.02, "optB88-vdW": 5.27, "RPBE": 6.85, "range": "1.58 eV, 27% of their mean size (0.75 eV without RPBE)", "signs": "agree"}, "in_rev-vdW-DF2": {"bonded": "Si to 1 Si and 1 Ti; H to 1 Ti", "bonds_to_the_slab_Å": {"Si1–Si(s)": [2.31], "Si1–Ti(s)": [2.83], "H3–Ti(s)": [1.95]}, "own_bonds_Å": {"Si1–H2": 1.5, "Si1–H3": 1.57, "Si1–C4": 1.93, "C4–C6": 1.48, "C6–C8": 1.37, "C8–C10": 1.45, "C4–C12": 1.49, "C10–C12": 1.37}, "bader_charge_e": -0.1, "bader_charges_e": {"Si1": 1.81, "C4": -0.61, "C6": -0.06, "C8": -0.04, "C10": -0.04, "C12": -0.07}, "work_function_eV": {"clean": 4.68, "with_it": 4.31}, "d_band_centre_of_the_bonded_atoms_when_clean_eV": 1.13, "largest_move_of_a_slab_atom_Å": 0.33, "wavenumbers_cm-1": "41 48 66 98 129 163 210 300 429 442 560 652 690 700 722 763 808 817 893 911 930 948 976 1022 1073 1099 1146 1200 1273 1371 1436 1533 1657 2119 2982 3102 3114 3124 3134", "poses_and_their_eV_above_it_on_the_structures_mesh": [["Si to 1 Si and 1 Ti; H to 1 Ti", 0.0], ["Si to 1 Si and 1 Ti; H to 1 Ti; C to 1 Si (×2)", 0.04], ["Si to 1 Si and 1 Ti; H to 1 Ti", 0.1], ["Si to 1 Si and 1 Ti; H to 1 Ti; C to 1 Si (×2)", 0.14], ["Si to 2 Si and 2 Ti; H to 1 Ti; C to 1 Si (×2)", 0.21]], "structure_Å": "Si1 0.00 0.00 1.73; H2 1.04 -0.93 2.27; H3 0.81 1.11 0.97; C4 -0.76 0.99 3.20; H5 -1.17 0.24 3.89; C6 -1.70 2.01 2.67; H7 -2.68 1.78 2.25; C8 -1.10 3.24 2.75; H9 -1.53 4.18 2.41; C10 0.20 3.09 3.36; H11 0.90 3.91 3.54; C12 0.41 1.78 3.67; H13 1.29 1.35 4.15; Ti(s) 0.32 0.95 -0.91; Si(s) -1.29 -1.00 0.10"}, "run_times": ["a search for a fragment's poses with the learned potential PET-MAD (85 atoms): 539 s on 16 vCPUs (AMD EPYC).", "relaxations with a learned potential, and not DFT (85 atoms): 54 s on one shared H100.", "rev-vdW-DF2 relaxation of a slab, 6 runs (72 to 85 atoms): 25 to 350 s each on 16 vCPUs (AMD EPYC).", "rev-vdW-DF2 single point on a slab, with a search for lower electronic states, 4 runs (72 to 85 atoms): 14 to 272 s each on 16 vCPUs (AMD EPYC).", "r²SCAN+rVV10 single point on a slab, with a search for lower electronic states, 2 runs (72 to 85 atoms): 85 to 138 s each on 16 vCPUs (AMD EPYC).", "optB88-vdW single point on a slab, with a search for lower electronic states, 2 runs (72 to 85 atoms): 27 to 59 s each on 16 vCPUs (AMD EPYC).", "RPBE single point on a slab, with a search for lower electronic states, 2 runs (72 to 85 atoms): 19 to 34 s each on 16 vCPUs (AMD EPYC).", "rev-vdW-DF2 force constants of an adsorbate by finite differences in the DFT code, 3 runs (85 atoms): 410 to 491 s each on 16 vCPUs (AMD EPYC)."]}